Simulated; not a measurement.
{"formula": "As2TeSe2", "space_group": "C2/m", "property": "lattice thermal conductivity", "of": {"temperature_K": 600}, "method": {"name": "the phonons' Boltzmann equation with three-phonon, four-phonon and isotope scattering, and wave-like tunnelling between branches, on forces from r²SCAN+rVV10", "program": "The DFT code, phono3py 4.13 and FourPhonon 1.3, with our own scripts for the force constants", "known_error": "In our tests near 300 K, some in PBEsol, crystals that were too anharmonic for this method or had imaginary modes came out at 0.3 to 4 times the measured value."}, "notes": ["Te and Se are ordered here on sites with like surroundings, over which a real sample may mix them at random. The conductivity is the ordered model's. Scattering by disorder is left out, so the disordered alloy's may be several times lower, above all where it mixes unlike masses.", "An element's sites are numbered in the order in which the structure lists them.", "Wavevectors q are in the reciprocal axes of the conventional cell.", "The values leave out spin–orbit coupling.", "The remaining notes are on the crystal's structure and ground state.", "Without spin–orbit coupling, a narrow gap in r²SCAN+rVV10 of a compound of Sb, Te, Hg or Tl can be too wide as well as too narrow."], "caution": "Some of these results are doubtful; see the notes after them.", "structure": {"cell": {"a": 14.327, "b": 3.842, "c": 9.507, "beta": 94.86}, "sites": [["As", "4i", 0.1178, 0, 0.4333], ["As", "4i", 0.2952, 0, 0.8632], ["Te", "4i", 0.4738, 0, 0.7213], ["Se", "4i", 0.1373, 0, 0.9653], ["Se", "4i", 0.2662, 0, 0.3298]], "relaxed_in": "r²SCAN+rVV10", "starting_structure": "a calculated one, made by putting other elements into a structure from the Materials Project or the Crystallography Open Database and relaxing it with the learned potential PET-OMat"}, "values": {"conductivity_W_per_m_K": null}, "ground_state": {"method": "r²SCAN+rVV10", "program": "dft", "energy_above_hull_meV_per_atom": 2, "magnetic_order": "none"}, "notes_on_the_results": {"notes": ["The conductivity isn't settled, since at 600 K the calculated widths of its phonons are on average 11.7% of their frequencies, and we trust this perturbation theory only up to 8%. The fitted force constants give no imaginary phonon.", "Much of the heat would pass by tunnelling between modes, which this method overestimates in a crystal of weakly bound layers, chains or molecules. The solution itself came to 0.76 W/(m K), as a mean over directions. That and the figures below may be far off, and count as no values. In our tests, crystals that were too anharmonic mostly came out at 0.4 to 0.9 times their measured conductivities, but CuI at 4 times. The force constants were fitted to the forces in 142 randomly displaced supercells, with Born charges found by perturbation theory with r²SCAN.", "By direction, the solution came to 0.38 W/(m K) along a, 1.41 along b and 0.52 along c, and its principal values are 0.33, 0.55 and 1.41. The lowest lies 23° from the normal to b and c. The lowest isn't settled, since much of it is tunnelling between modes, which this method overestimates across weakly bound layers or chains. The middle principal value, 0.55, may be too high, since 39% of it is tunnelling between modes, which this method overestimates across weakly bound chains or molecules.", "The heat capacity is 1.57 MJ/(m³ K). In displacements as large as classical thermal motion's, the cubic forces are 25% of the harmonic ones. The strongest bonds set that figure, which says little of a loosely held atom. Over all the modes, most of which carry little heat, the phonons' widths are on average 11.7% of their frequencies. Four-phonon collisions make 19% of the scattering of those that carry the heat.", "Half of the heat is carried by phonons below 36 cm⁻¹, and nine tenths below 94, in a spectrum that reaches 244. Half is carried by free paths of over 4.3 nm, in modes that hold 2.2% of the heat capacity. Half is carried by phonons that are faster than 1.6 km/s, and half by those that live longer than 2.9 ps. These medians follow whichever modes still carry the heat, so more scattering can raise them.", "By frequency, in steps of 20 cm⁻¹ from zero, the shares of the heat are 23, 31, 23, 10, 3, 3, 1 and 1%, with 5% above 160. By branch, counted from the lowest at each wavevector, the first 6 carry 21, 20, 21, 6, 7 and 4%, and the other 24 together 22%.", "These are the 8 modes with the largest shares of the heat on this mesh of 1,050 wavevectors, each with its number of equivalent wavevectors, its frequency, speed and lifetime, and their joint share: branch 3 at q = (1/5, 0, 0), ×2, 11 cm⁻¹, 2.3 km/s, 42 ps, 2.0%; branch 3 at q = (1/5, 1/15, 0), ×4, 26 cm⁻¹, 3.8 km/s, 7.0 ps, 2.0%; branch 3 at q = (0, 0, 1/7), ×2, 14 cm⁻¹, 2.7 km/s, 22 ps, 1.7%; branch 3 at q = (0, 1/15, 0), ×2, 24 cm⁻¹, 4.0 km/s, 8.1 ps, 1.6%; branch 2 at q = (1/5, 0, 0), ×2, 8 cm⁻¹, 1.8 km/s, 43 ps, 1.2%; branch 3 at q = (0, 1/15, 1/7), ×4, 29 cm⁻¹, 3.6 km/s, 4.7 ps, 1.2%; branch 1 at q = (1/5, 1/15, 0), ×4, 12 cm⁻¹, 1.9 km/s, 16 ps, 1.2%; branch 2 at q = (1/5, 1/15, 0), ×4, 15 cm⁻¹, 2.3 km/s, 11 ps, 1.1%. The modes nearest Γ also stand for the longer waves that the mesh misses, so their shares, and those of the lowest frequencies, depend on the mesh. The four-phonon rates are sampled at random, so the lifetime and share of a mode that is scattered mostly that way can be far off.", "It would be 21% higher without four-phonon scattering, the same with one isotope of each element, and 2% lower by relaxation times, which treat every collision as resisting the flow. Tunnelling between modes gives 29% of it, or 0.22 W/(m K), which is left out of the shares of the heat above. Our own correction for the longest sound waves, which phono3py's mesh samples poorly, gives 7% of the conductivity. In grains of 100 nm, whose walls scatter every phonon, it is 0.70 W/(m K), or 92% as much. Of the heat in those grains, tunnelling aside, half is carried below 40 cm⁻¹ and nine tenths below 103, and the lowest three branches carry 58%. Tunnelling isn't calculated again for the mean values without four-phonon scattering, with one isotope of each element and in grains, but is held at 0.22 W/(m K).", "By the fitted force constants, the lowest optical mode at Γ is 38 cm⁻¹, with 49% of its kinetic energy on Te, 36% on As (35% on As1) and 15% on Se (12% on Se2); and the lowest mode of the waves that double the cell, at q = (1, 0, 1/2), is 22 cm⁻¹, with 50% of its kinetic energy on Te, 30% on As (16% on As2 and 14% on As1) and 20% on Se (17% on Se1). Under 40 cm⁻¹ the fit can be off by tens of cm⁻¹, and can hide a weak instability.", "At 600 K its phonons are strongly damped. Heat then also shifts their frequencies, which is left out, and can change the value by a third or more.", "A separate calculation of its harmonic spectrum, by frozen waves, found no imaginary mode at its own wavevectors."]}, "run_times": {"this_property": ["Drawing of randomly displaced supercells: 2 s on 4 vCPUs (Intel Xeon).", "r²SCAN+rVV10 single point, 146 runs: from 7 s (30 atoms, 2×2×2 k-mesh) to 56 s (50 atoms, 18 k-points) on 16 vCPUs (AMD EPYC), summing to 45 min.", "r²SCAN DFPT permittivity and Born charges with their ground state (10 atoms, 108 k-points, further k-points of its own for the field's response): 67 s on 16 vCPUs (AMD EPYC).", "phono3py and FourPhonon, phonon Boltzmann transport with three-phonon scattering and randomly sampled four-phonon processes, after a fit of force constants to given forces (10 atoms, 1,050 three-phonon q-points): 5.5 min on 16 vCPUs (AMD EPYC).", "Together these used 14 vCPU-hours."]}}